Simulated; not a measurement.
{"formula": "Ba6AsSe2I3", "space_group": "C2/m", "property": "relaxed structure and formation energy", "method": {"name": "r²SCAN+rVV10", "program": "dft"}, "notes": ["A learned potential took the relaxation's first steps, and DFT finished it. No distortion of lower symmetry was looked for, except any that an order of spins or orbitals brings, so the crystal may be unstable against one.", "The values with spin–orbit coupling rest on a further run, with no atom moved. All the others leave it out.", "The hull is built from a list of measured and predicted phases of these elements, in the same method. Most of those were relaxed by a learned potential and then loosely by DFT, which in a few left the potential's cell as it was.", "The states at the Fermi level are averaged over about 0.1 eV.", "A label such as Ba1 counts that element's sites, in the structure's order.", "Our list of phases has no other structure of this formula, so none was compared."], "values": {"formation_energy_eV_per_atom": -1.944, "energy_above_hull_meV_per_atom": 0, "cohesive_energy_eV_per_atom": 4.13, "band_gap_eV": 0.0, "states_at_fermi_level_per_eV_per_atom": 0.39, "unenhanced_sommerfeld_coefficient_mJ_per_K2_per_mol_of_atoms": 0.91, "density_g_per_cm3": 5.07, "volume_Å3_per_atom": 39.26, "magnetic_order": "none", "formation_energy_with_spin_orbit_eV_per_atom": -1.937, "band_gap_with_spin_orbit_eV": 0.0, "states_at_fermi_level_with_spin_orbit_per_eV_per_atom": 0.39, "dimensions_of_bonding": 3, "is_polar": false, "nearest_neighbours_Å": {"Ba–As": 3.21, "Ba–Se": 3.25, "Ba–I": 3.56}, "neighbours": {"Ba1": "1 As at 3.21 Å, 2 Se at 3.26 Å and 3 I (2 at 3.57 and 1 at 3.60 Å) [BaAsSe₂I₃ octahedron, angles 83 to 94°]", "Ba2": "1 As at 3.21 Å, 2 Se at 3.25 and 3.26 Å and 3 I (2 at 3.56 and 1 at 3.59 Å) [BaAsSe₂I₃ octahedron, angles 83 to 95°]", "As": "6 Ba at 3.21 Å", "Se": "6 Ba (2 at 3.25 and 4 at 3.26 Å)", "I1": "6 Ba (4 at 3.56 and 2 at 3.60 Å)", "I2": "6 Ba (2 at 3.56, 2 at 3.57 and 2 at 3.59 Å)"}, "lowest_mixture_of_other_formulas": [{"formula": "Ba2SeI", "space_group": "R-3m", "share_of_atoms": 0.5, "formation_energy_eV_per_atom": -2.019, "structure_is_from": "Alexandria"}, {"formula": "Ba6As2SeI3", "space_group": "C2/m", "share_of_atoms": 0.5, "formation_energy_eV_per_atom": -1.859, "structure_is_from": "Alexandria"}], "energy_above_that_mixture_meV_per_atom": -5}, "structure": {"cell": {"a": 8.215, "b": 14.244, "c": 8.506, "beta": 108.78}, "sites": [["Ba", "4i", 0.2574, 0, 0.7843], ["Ba", "8j", 0.2361, 0.1646, 0.2148], ["As", "2a", 0, 0, 0], ["Se", "4g", 0, 0.3335, 0], ["I", "2d", 0, 0.5, 0.5], ["I", "4h", 0, 0.1676, 0.5]], "relaxed_in": "r²SCAN+rVV10", "before_relaxation": {"source": "a calculated one from the Alexandria database", "space_group": "C2/m", "cell": {"a": 8.316, "b": 14.389, "c": 8.662, "beta": 108.63}, "sites": [["Ba", "4i", 0.2576, 0, 0.787], ["Ba", "8j", 0.235, 0.1644, 0.212], ["As", "2a", 0, 0, 0], ["Se", "4g", 0, 0.3336, 0], ["I", "2d", 0, 0.5, 0.5], ["I", "4h", 0, 0.1677, 0.5]]}}, "notes_on_the_results": {"notes": ["Through its 1 As, 2 Se and 3 I, each Ba shares edges with 12 Ba, and corners with 6 Ba (Ba–As/Se/I–Ba 179 to 180°).", "The formation energy is relative to bcc Ba, grey As, trigonal Se and solid I₂.", "No moments survive from a start with parallel spins."], "on_the_method": {"known_error": "On compounds with a large volume per atom in our tests, it missed measured formation enthalpies by 0.06 eV per atom and volumes by 1.7% on average. Its competing phases and elements may have used any of our builds. Put on one zero, their energies agreed within 0.13 meV per atom in nine of ten, but about one magnetic run in fifty ended in another state."}}, "run_times": {"relaxation_and_ground_state": ["The learned potential PET-MAD, first guess at the structure, which DFT may not use (12 atoms): 9 s on 4 vCPUs (AMD EPYC).", "r²SCAN+rVV10 single point (12 atoms, 3×3×3 k-mesh, spin-polarised): 23 s on 4 vCPUs (AMD EPYC).", "r²SCAN+rVV10 single point, 2 runs (12 atoms, 80 k-points, light settings): 7 s (spin-polarised) and 9 s on 16 vCPUs (AMD EPYC).", "r²SCAN+rVV10 relaxation, 2 runs (12 atoms): 21 s (100 k-points, 6 steps) and 41 s (192 k-points, 2 steps) on 16 vCPUs.", "r²SCAN+rVV10 single point with band energies (12 atoms, 96 k-points, bands at 150 k-points): 30 s on 16 vCPUs (AMD EPYC).", "r²SCAN+rVV10 single point with density of states (12 atoms, 36 k-points, 288-point k-mesh for the density of states): 16 s on 16 vCPUs (Intel Xeon).", "r²SCAN+rVV10+SOC single point with density of states (12 atoms, 36 k-points, 288-point k-mesh for the density of states): 67 s on 16 vCPUs (Intel Xeon).", "Together these used 53 vCPU-minutes."]}}